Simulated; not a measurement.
{"formula": "Ca2CrF8", "space_group": "P-1", "property": "magnetic ordering temperature, exchange couplings and magnons", "method": {"name": "r²SCAN+U (U = 1 eV on Cr) fit to collinear orders' energies, with a classical Monte Carlo", "program": "Our DFT code and UppASD 6.0.2", "known_error": "On oxides and fluorides with a U it was mostly too low, and came within a quarter of the measured ordering temperature for 7 of 9 in our first test but only 1 of 11 in a second, where it gave 0.1 to 2 times the measured one, and it was far too high for a ferromagnetic iodide."}, "notes": ["These values belong to the calculated collinear order, which may well not be the real one, and another order would have others.", "The couplings are from the energies of collinear orders, with the relaxed crystal held. 14 runs were made, in cells of up to 22 atoms. The k-meshes have 32 to 48 points.", "They are fitted to E = −Σ J e·e over pairs of unit vectors, so a positive J favours parallel spins. There are 7 couplings, out to 8.4 Å, which take in those of longer bonds. The fit has no separate term for 2 bonds within that reach, the shortest at 8.33 Å, so their couplings are either missing or taken in by others. They have as many terms as there are energies, so nothing tests the fit.", "The model leaves out anisotropy, which can hold a collinear order against a small gain.", "The Curie–Weiss temperature is much rougher than an ordering temperature, and can have the wrong sign where couplings compete.", "A coupling's neighbours are the number of such pairs that an atom of its first site has, on average.", "With the same couplings, quantum spins S would have mean-field and Curie–Weiss temperatures (S + 1)/S times as large as these classical ones.", "With a U the couplings and magnons may still be too strong. Classical spins order too low, which can hide that in the temperature.", "The remaining notes are on the crystal's structure and ground state.", "The crystal's structure is within 0.1 Å of space group C2/m.", "In our tests on five chlorides and bromides, the gap in r²SCAN with a U was up to 1.5 eV too narrow. We have tested no fluoride, whose gap may be several eV too narrow.", "r²SCAN+U can choose the wrong magnetic order, or give one to a crystal that really has none.", "With a U, an order of the d orbitals can distort a crystal far more than it really does."], "caution": "Some of these results are doubtful; see the notes after them.", "structure": {"cell": {"a": 4.484, "b": 5.907, "c": 5.937, "alpha": 74.55, "beta": 74.68, "gamma": 73.93}, "sites": [["Ca", "2i", 0.3591, 0.336, 0.3458], ["Cr", "1a", 0, 0, 0], ["F", "2i", 0.1909, 0.5879, 0.5977], ["F", "2i", 0.2347, 0.1214, 0.1144], ["F", "2i", 0.257, 0.6982, 0.0554], ["F", "2i", 0.2585, 0.0472, 0.6924]], "relaxed_in": "r²SCAN+U (U = 1 eV on Cr)", "starting_structure": "a guess, made by putting other elements into another crystal's structure, and relaxing or resizing it with learned potentials"}, "values": {"curie_temperature_K": null, "mean_field_temperature_K": null, "curie_weiss_temperature_K": 7.4, "model_keeps_the_order": false, "magnon_bandwidth_meV": null, "mean_spins_with_what_they_induce_μB": {"Cr": 2.0}, "chief_couplings": [{"pair": "Cr–Cr", "distance_Å": 4.48, "neighbours": 2, "J_meV": 0.94}, {"pair": "Cr–Cr", "distance_Å": 5.91, "neighbours": 2, "J_meV": 0.01}, {"pair": "Cr–Cr", "distance_Å": 5.94, "neighbours": 2, "J_meV": -0.02}, {"pair": "Cr–Cr", "distance_Å": 6.35, "neighbours": 2, "J_meV": 0.02}, {"pair": "Cr–Cr", "distance_Å": 6.42, "neighbours": 2, "J_meV": 0.0}, {"pair": "Cr–Cr", "distance_Å": 7.17, "neighbours": 2, "J_meV": 0.0}, {"pair": "Cr–Cr", "distance_Å": 8.42, "neighbours": 2, "J_meV": 0.0}]}, "ground_state": {"method": "r²SCAN+U", "program": "our DFT code", "energy_above_hull_meV_per_atom": 0, "magnetic_order": "ferromagnetic", "kind_of_order_is_decided_in_this_method": false}, "repeats": [{"of": "a fit to the energies of spin orders", "report": ["Where the record gives no value, any figure that this repeat has for it isn't a value either.", "Exchange couplings from the energies of collinear orders, by VASP with r²SCAN+U, with the relaxed crystal held. 14 runs were made, in cells of up to 22 atoms. The k-meshes have 16 to 24 points.", "They are fitted to E = −Σ J e·e over pairs of unit vectors, so a positive J favours parallel spins. There are 7 couplings, out to 8.4 Å, which take in those of longer bonds. The fit has no separate term for 2 bonds within that reach, the shortest at 8.33 Å, so their couplings are either missing or taken in by others. They have as many terms as there are energies, so nothing tests the fit. The spins are Cr 2.0 μB, by the orders' net moments.", "The chief couplings in meV, each with the first atom's number of such neighbours: Cr–Cr +0.77 (2 at 4.48 Å), +0.01 (2 at 5.91 Å), −0.03 (2 at 5.94 Å), +0.02 (2 at 6.35 Å), 0.00 (2 at 6.42 Å), 0.00 (2 at 7.17 Å), 0.00 (2 at 8.42 Å).", "All of one atom's couplings add up to: Cr +1.55 meV.", "Cooled in UppASD, the model ends in another collinear order, 0.04 meV per spin below this order. That gain is 5.4% of the cooled state's energy. In that state the Cr–Cr pairs at 5.94 Å that are parallel in this order have a mean cosine of −1.00, and the Cr–Cr pairs at 8.42 Å that are parallel in this order have a mean cosine of −1.00.", "In a classical Monte Carlo (UppASD) the cooled state orders at 2.0 K, against 6.3 K in mean field. Since that state isn't the ground state's order, neither figure counts as a value. The Curie–Weiss temperature is +6.0 K for these classical spins, and would be (S + 1)/S times that for quantum spins S with the same magnons."], "run_times": {"this_calculation": ["UppASD, classical Heisenberg Monte Carlo temperature scan with the model's ground state (1 spin and 7 couplings per cell, supercells of some thousands of spins): 21 s on 16 vCPUs (Intel Xeon)."]}}], "notes_on_the_results": {"notes": ["All of one atom's couplings add up to: Cr +1.90 meV.", "Cooled in UppASD, the model ends in another collinear order, 0.04 meV per spin below this order. That gain is 3.9% of the cooled state's energy. In that state the Cr–Cr pairs at 5.94 Å that are parallel in this order have a mean cosine of −1.00, and the Cr–Cr pairs at 8.42 Å that are parallel in this order have a mean cosine of −1.00.", "In a classical Monte Carlo (UppASD) the cooled state orders at 2.3 K, against 7.7 K in mean field. Since that state isn't the collinear order that was calculated, neither of its temperatures is given as a value.", "The remaining notes are on the crystal's structure and ground state.", "The crystal's relaxation began in space group C2/m with 11 atoms in the primitive cell, and didn't keep that symmetry.", "The magnetic order is undecided, since the lowest states are too close to rank with confidence."]}, "run_times": {"this_property": ["Our DFT code, r²SCAN+U single point, 14 runs (22 atoms, spin-polarised): from 8 s (32 k-points) to 18 s (36 k-points) on 16 vCPUs, summing to 2.9 min.", "UppASD, classical Heisenberg Monte Carlo temperature scan with the model's ground state (1 spin and 7 couplings per cell, supercells of some thousands of spins): 21 s on 16 vCPUs (Intel Xeon).", "Together these used 53 vCPU-minutes."]}}